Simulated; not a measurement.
{"material": "amorphous B₅₈N₂₉C₈H₅ at 2.771 g/cm³", "nominal_atomic_percent": {"B": 58.0, "C": 8.0, "H": 5.0, "N": 29.0}, "how_its_cells_were_made": "Learned potentials (NEPs) cooled 6 melts of about 104 atoms (starting temperature 3800 to 4000 K) at 8.4 to 35 K/ps, at the stated density. Of several coolings of each, the amorphous one of lowest energy was annealed by the learned potential PET-MAD. The amorphous ones were 6 from NEP89. VASP, in r²SCAN+rVV10 without spin, then relaxed each glass's atoms at 0 K. Springs hindered gas molecules from forming while it was hot. The density is an input. So fast a quench leaves far more dangling bonds than a real film has, and the composition may really crystallise or unmix.", "cells": 6, "density": {"method": "It's an input.", "g_per_cm3": 2.77}, "pressure": {"method": "The static pressure at that density, in r²SCAN+rVV10 by our DFT code.", "known_error": "It was within 1.5 GPa of VASP's in 19 films. It depends on the quench, and isn't a prediction of a deposited film's stress.", "gpa": 6.7}, "thermal_conductivity": {"method": "Calculated by the harmonic theory of Allen and Feldman, in r²SCAN+rVV10 without spin, by our plane-wave PAW DFT code. That relaxed each cell's atoms again at its volume, to 0.003 eV/Å, and found its force constants by perturbation theory, at 500 eV and the k-point (¼, ¼, ¼). They were interpolated to 4×4×4 wavevectors, with the long-ranged forces of the Born charges. A mode's diffusivity sums its couplings to the others by the heat flux, and we gave that sum's delta function a Gaussian's standard deviation of 2.3 to 2.5 meV, which is four spacings of the lower half of the modes. The modes have Bose–Einstein statistics, and the structure is frozen at every temperature. Anharmonicity, the long free paths of sound waves, any electrons' heat and a film's interfaces are left out.", "known_error": "It failed its check, and can read far too low. For 17 films of silicon nitride, silicon and carbon at room temperature, it gave a median 0.7 of the measured value, and 0.4 to 1.0 for eight in ten. It told them apart no better than one constant does. Hydrogenated silicon came out at a third of the measured value, and a bulk diamond-like carbon at under a tenth. Three carbon films read 0.8 to 1.5 at room temperature, and 0.4 to 0.9 at 100 K.", "numerical_tests": "In tests on ten networks' cells, more k-points moved the value at 300 K by 1% or less, and the Born charges' forces by up to 3%. Twice the atoms raised silicon's by 11%. VASP's force constants, with our own sum, agreed within about 1% in one cell.", "cautions": ["Some of these results are doubtful; see the notes after them."], "at_300_k_w_per_m_k": 1.91, "its_standard_error_over_the_cells": 0.01, "by_cell_at_300_k_w_per_m_k": {"1": 1.91, "2": 1.94, "3": 1.93, "4": 1.85, "5": 1.92, "6": 1.9}, "thermal_diffusivity_at_300_k_mm2_per_s": 0.772, "by_temperature_w_per_m_k": {"100 K": 0.463, "150 K": 0.869, "200 K": 1.27, "250 K": 1.62, "300 K": 1.91, "400 K": 2.33, "500 K": 2.6, "600 K": 2.77}, "notes_on_the_results": {"cautions": ["In cells 1, 2, 3 and 6, halving or doubling the Gaussian changes the value at 300 K by 11 to 13%.", "In every cell, halving or doubling the Gaussian changes the value at 100 K by 23 to 39%."]}}, "minimum_thermal_conductivity": {"method": "Cahill and Pohl's formula, for comparison, with the speeds of sound from Voigt's averages of VASP's r²SCAN+rVV10 elastic constants. For those a learned potential proposed how the ions follow a strain.", "known_error": "For 17 films, the value at 300 K was a median 0.75 of the measured one, and 0.55 to 1.5 for eight in ten. It told them apart no better than one constant does.", "longitudinal_and_transverse_speeds_km_per_s": [13.0, 7.84], "at_300_k_w_per_m_k": 1.9, "at_high_temperature_w_per_m_k": 4.5}, "thermodynamics": {"method": "Our harmonic sums over the same r²SCAN+rVV10 modes of our DFT code, at constant volume.", "known_error": "They weren't checked against measurements. They leave out anharmonicity, expansion, the glass transition and the configurational entropy.", "heat_capacity_j_per_g_k": {"100 K": 0.114, "150 K": 0.284, "200 K": 0.489, "250 K": 0.698, "300 K": 0.893, "400 K": 1.22, "500 K": 1.45, "600 K": 1.62}, "vibrational_entropy_at_300_k_j_per_k_and_mole_of_atoms": 5.71, "zero_point_energy_mev_per_atom": 149.0}, "vibrations": {"method": "Our sums over the same harmonic r²SCAN+rVV10 modes and Allen–Feldman diffusivities of our DFT code, with the cells pooled. A participation ratio is 1 where all atoms share a mode's energy equally.", "known_error": "They weren't checked against measurements. In four cells of various glasses, VASP's wavenumbers agreed within about 5 cm⁻¹ (root mean square). So small a cell describes the lowest band poorly, and overstates a localised mode's participation ratio.", "columns": ["per cent of the modes", "their mean diffusivity in mm²/s", "per cent of the conductivity at 300 K", "their mean participation ratio at Γ", "per cent of the infrared intensity at Γ, by the Born charges of every cell"], "by_wavenumber_per_cm": {"0 to 200": [1.9, 2.704, 16.2, 0.19, 0.7], "200 to 400": [11.7, 0.985, 30.8, 0.43, 3.5], "400 to 600": [20.0, 0.728, 29.3, 0.49, 6.4], "600 to 800": [20.1, 0.59, 16.4, 0.48, 9.8], "800 to 1000": [18.4, 0.343, 5.3, 0.38, 21.4], "1000 to 1200": [16.0, 0.21, 1.6, 0.3, 29.1], "1200 to 1400": [8.2, 0.114, 0.3, 0.14, 19.7], "1400 to 1600": [1.8, 0.058, 0.0, 0.06, 5.5], "1800 to 2000": [0.2, 0.002, 0.0, 0.01, 0.4], "2000 to 2200": [0.3, 0.001, 0.0, 0.01, 0.5], "2200 to 2400": [0.2, 0.004, 0.0, 0.01, 0.8], "2400 to 2600": [0.2, 0.002, 0.0, 0.01, 0.4], "2600 to 2800": [0.1, 0.0, 0.0, 0.01, 0.0], "2800 to 3000": [0.1, 0.005, 0.0, 0.01, 0.4], "3000 to 3200": [0.1, 0.002, 0.0, 0.01, 0.6], "3200 to 3400": [0.3, 0.001, 0.0, 0.01, 0.7], "3400 to 3600": [0.3, 0.0, 0.0, 0.01, 0.2]}}, "dielectric_response": {"method": "Perturbation theory in r²SCAN+rVV10 by our DFT code, on a shifted 2×2×2 mesh, with the ions' part from the harmonic modes at Γ. One soft mode can dominate that part in a cell, so these are medians over every cell.", "known_error": "These weren't checked against measurements, and defect levels in a quenched cell's gap can inflate them. In 16 cells the electronic constant was a median 7% above that of a method in VASP, and the static one 11%.", "electronic_dielectric_constant": 8.22, "static_dielectric_constant": 13.0, "mean_born_charges_e": {"B": 1.41, "C": -1.99, "H": -0.03, "N": -2.27}}, "run_times": ["r²SCAN+rVV10 relaxation, perturbation theory with a field and Allen–Feldman sums in our DFT code, 6 runs (102 to 107 atoms): 332 to 399 s each on 16 vCPUs (AMD EPYC)."]}